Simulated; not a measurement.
{"formula": "BaBrCl", "space_group": "Pnma", "property": "band gap", "method": {"name": "HSE06, without phonons or spin–orbit coupling, but for the values that name the coupling", "program": "our DFT code"}, "notes": ["The change that spin–orbit coupling makes to the gap is from HSE06 made self-consistent with it.", "The remaining notes are on the crystal's structure and ground state.", "A crystal with this formula and space group has been made, but this one began from another, predicted structure, and needn't have the same arrangement of atoms.", "Only estimates put some other structures of this formula higher, so one may still be lower. They rest partly on a stored DFT result in VASP's r²SCAN+rVV10, shifted by a fit to the scale of our DFT code's r²SCAN+rVV10, and partly on a structure that a learned potential relaxed, and DFT didn't."], "values": {"band_gap_eV": 5.61, "gap_type": "direct", "valence_top_at": "Γ", "conduction_bottom_at": "Γ", "least_direct_gap_eV": 5.61, "band_gap_with_spin_orbit_eV": 5.48, "least_direct_gap_with_spin_orbit_eV": 5.48}, "structure": {"cell": {"a": 8.132, "b": 4.796, "c": 9.482}, "sites": [["Ba", "4c", 0.2361, 0.25, 0.1223], ["Br", "4c", 0.4704, 0.25, 0.828], ["Cl", "4c", 0.3565, 0.25, 0.433]], "relaxed_in": "r²SCAN+rVV10", "starting_structure": "a calculated one from the Alexandria database"}, "ground_state": {"method": "r²SCAN+rVV10", "program": "our DFT code", "energy_above_hull_meV_per_atom": 0, "band_gap_eV": 4.89, "magnetic_order": "none"}, "notes_on_the_results": {"on_the_method": {"known_error": "In our tests on ten ionic halides to which it gave 4 to 6 eV, HSE06 was 1.1 to 2.6 eV narrower than the measured band gap."}}, "run_times": {"this_property": ["Our DFT code, HSE06 single point with band energies, 2 runs (12 atoms): 12 s (16 k-points, bands at 4 k-points) and 23 s (18 k-points, bands at 6 k-points) on 16 vCPUs (Intel Xeon).", "Our DFT code, r²SCAN+SOC single point with band energies (12 atoms, 24 k-points, with a search for the band edges over many further k-points): 11 s on 16 vCPUs (Intel Xeon).", "Our DFT code, HSE06+SOC single point (12 atoms, 18 k-points): 1.7 min on 16 vCPUs (Intel Xeon).", "Our DFT code, r²SCAN single point, 2 runs (12 atoms): 11 s (45 k-points) and 20 s (108 k-points) on 4 vCPUs (Intel Xeon).", "Our DFT code, r²SCAN single point with band energies (12 atoms, 45 k-points, bands at 54 k-points): 9 s on 16 vCPUs (Intel Xeon).", "Our DFT code, r²SCAN single point with band energies (12 atoms, 45 k-points, bands at 4 k-points): 12 s on 4 vCPUs (Intel Xeon).", "Together these used 45 vCPU-minutes."]}}